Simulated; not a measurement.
{"formula": "TiCoGa5", "space_group": "P4/mmm", "property": "Bader charges", "method": {"name": "r²SCAN, with Bader's analysis of the density", "program": "our DFT code", "known_error": "In our tests on over 100 crystals, our DFT code's and VASP's mean charges of an element differed by 0.01 e in the median, and by about 0.3 e at most, in perchlorates, where our DFT code's match a calculation with all the electrons."}, "notes": ["Sites are numbered by element in the order of the structure's list, and are given only where an element's atoms differ by 0.05 e or more.", "A Bader charge is not an oxidation state: in a salt it's usually smaller, and in an alloy it also counts how the atoms share the space.", "Our own script averages the atoms' charges, and gives any maximum of the density on a bond between two like atoms of a non-metal or metalloid to those atoms.", "Electrons between the atoms, as in an electride, count as an atom's unless the density has a maximum there."], "values": {"mean_charges_e": {"Ti": 1.23, "Co": -0.57, "Ga": -0.13}, "charges_of_unlike_sites_e": {"Ga1": -0.46, "Ga2": -0.05}, "mean_basin_volumes_Å3": {"Ti": 11.0, "Co": 13.2, "Ga": 16.1}}, "structure": {"cell": {"a": 4.03, "c": 6.429}, "sites": [["Ti", "1a", 0, 0, 0], ["Co", "1b", 0, 0, 0.5], ["Ga", "1c", 0.5, 0.5, 0], ["Ga", "4i", 0, 0.5, 0.2974]], "relaxed_in": "r²SCAN", "starting_structure": "a calculated one from the Materials Project"}, "ground_state": {"method": "r²SCAN", "program": "our DFT code", "energy_above_hull_meV_per_atom": 0, "magnetic_order": "none"}, "run_times": {"this_property": ["Our DFT code, r²SCAN single point with Bader charges (7 atoms, 810 k-points): 23 s on 4 vCPUs (AMD EPYC)."]}}